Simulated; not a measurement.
{"formula": "Ag4Au4In", "space_group": "I4/mmm", "property": "orbital make-up of the electronic states", "method": {"name": "r²SCAN, with Löwdin's projections of the states", "program": "our DFT code", "known_error": "In our tests on 61 crystals, our DFT code and VASP agreed within 0.05 eV on a centre and 1 point on a share nine times in ten, but another choice of orbitals often changes a share by 10 to 60% of itself, and typically moves a centre by 0.1 eV, or by 0.3 for an early metal's d and 0.7 for a metal's p."}, "notes": ["Our DFT code projects the states on free atoms' orbitals, made orthogonal by Löwdin's method, and our own script averages over energy, so counts and shares are approximate.", "A shell's centre is the mean energy of the middle 80% of its filled states, over all its element's atoms, and its marks are the means around their 10% and 90% points. Its count includes its share of the bonds, so a formally empty shell has one too.", "Energies are from the Fermi level, and states are counted down to −12 eV, or −17 for In 5s and In 5p. A shell may have gaps between its marks, so its centre is a mean and needn't be a level. Weight in a distant band can pull a mark far out, and the centre too.", "Densities of states are of both spins, and are converged to about 5%, except beside narrow peaks and in dips. Those at the Fermi level are averaged over about 0.1 eV, so beside a steep edge they take in its tail.", "These states are calculated without spin–orbit coupling, which would split Au 5d and In 5p."], "caution": "Some of these results are doubtful; see the notes after them.", "values": {"filled_shells": {"Ag 4d": {"electrons_per_atom": 9.8, "centre_eV": -4.89, "lower_mark_eV": -6.3, "upper_mark_eV": -3.3}, "Au 5d": {"electrons_per_atom": 9.8, "centre_eV": -4.43, "lower_mark_eV": -6.3, "upper_mark_eV": -2.8}, "In 5s": {"electrons_per_atom": 1.4, "centre_eV": -6.21, "lower_mark_eV": -8.7, "upper_mark_eV": -1.2}, "In 5p": {"electrons_per_atom": 2.6, "centre_eV": -3.76, "lower_mark_eV": -6.9, "upper_mark_eV": -0.5}}, "states_at_the_fermi_level_per_eV_per_atom": 0.25, "mean_states_per_eV_per_atom_in_ranges_from_the_fermi_level": {"−1.5 to 0 eV": 0.27, "−0.3 to 0 eV": 0.26, "0 to 0.3 eV": 0.27, "0 to 1.5 eV": 0.26}, "shares_at_the_fermi_level_percent": {"In 5p": 21, "Au 5d": 13, "Ag 4d": 8, "In 5s": 5, "the rest": 53}, "states_at_the_fermi_level_per_eV_per_atom_of_its_element": {"Ag 4d": 0.046, "Au 5d": 0.074, "In 5s": 0.12, "In 5p": 0.47}}, "structure": {"cell": {"a": 8.701, "c": 4.233}, "sites": [["Ag", "8h", 0.3323, 0.3323, 0], ["Au", "8i", 0.3321, 0, 0], ["In", "2a", 0, 0, 0]], "relaxed_in": "r²SCAN", "starting_structure": "a calculated one from the Alexandria database"}, "ground_state": {"method": "r²SCAN", "program": "our DFT code", "energy_above_hull_meV_per_atom": 28, "magnetic_order": "none"}, "notes_on_the_results": {"notes": ["Within 1.5 eV of the Fermi level the density of states, per eV and atom and averaged over about 0.1 eV, is highest (0.29) at −1.40 eV. Within 1.5 eV of the Fermi level it is lowest (0.24) at the upper end of that range.", "The rest of the states lies in shells that aren't named, such as most elements' outer s, or in no orbital, as between the atoms. At the Fermi level it is so large that the named shells are a poor description. Most metals' empty p shells aren't projected on, so their neighbours' counts and shares take in part of that weight.", "The remaining notes are on the crystal's structure and ground state.", "Another structure of this formula, one from Alexandria in space group I4/mmm too but with its atoms arranged differently, lies 7 meV per atom below the crystal."]}, "run_times": {"this_property": ["Our DFT code, r²SCAN single point with density of states (9 atoms, 9×9×9 k-mesh, 17×17×17 k-mesh for the density of states): 28 s on 16 vCPUs (AMD EPYC)."]}}